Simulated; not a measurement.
{"formula": "CaCuAgGe2", "space_group": "I-4m2", "property": "Bader charges", "method": {"name": "r²SCAN, with Bader's analysis of the density", "program": "our DFT code", "known_error": "In our tests on over 100 crystals, our DFT code's and VASP's mean charges of an element differed by 0.01 e in the median, and by about 0.3 e at most, in perchlorates, where our DFT code's match a calculation with all the electrons."}, "notes": ["A Bader charge is not an oxidation state: in a salt it's usually smaller, and in an alloy it also counts how the atoms share the space.", "Our own script averages the atoms' charges, and gives any maximum of the density on a bond between two like atoms of a non-metal or metalloid to those atoms.", "Electrons between the atoms, as in an electride, count as an atom's unless the density has a maximum there."], "values": {"mean_charges_e": {"Ca": 1.42, "Cu": -0.07, "Ag": -0.33, "Ge": -0.51}, "mean_basin_volumes_Å3": {"Ca": 14.1, "Cu": 15.9, "Ag": 20.3, "Ge": 22.0}}, "structure": {"cell": {"a": 4.228, "c": 10.549}, "sites": [["Ca", "2a", 0, 0, 0], ["Cu", "2c", 0, 0.5, 0.25], ["Ag", "2d", 0, 0.5, 0.75], ["Ge", "4e", 0, 0, 0.3848]], "relaxed_in": "r²SCAN", "starting_structure": "a calculated one from the Open Quantum Materials Database"}, "ground_state": {"method": "r²SCAN", "program": "our DFT code", "energy_above_hull_meV_per_atom": 45, "magnetic_order": "none"}, "run_times": {"this_property": ["Our DFT code, r²SCAN single point with Bader charges (5 atoms, 972 k-points): 22 s on 4 vCPUs (AMD EPYC)."]}}